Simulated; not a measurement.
{"formula": "K4Tl2S5", "space_group": "P-1", "property": "electric field gradients and quadrupole couplings", "method": {"name": "r²SCAN+rVV10", "program": "dft", "known_error": "In our tests on 74 crystals, 83 quadrupole couplings of various elements lay typically 10% from the measured ones, and within 25% four times in five, though small ones can be far off."}, "notes": ["The gradients are for atoms at rest. Vzz is the tensor's principal value of largest size. A coupling is the size of eQVzz/h, for the isotope's tabulated quadrupole moment Q (Stone, IAEA, INDC(NDS)-0833, 2021). A site's number counts its element's sites in the structure's order.", "Spin–orbit coupling is left out, which can move the gradients at and beside Tl. In our tests it moved some heavy elements' by next to nothing, and Bi's in Bi₂Se₃ by over half.", "We haven't compared a gradient at Tl1 and Tl2 with measurement, so the known error doesn't cover it.", "The remaining notes are on the crystal's structure and ground state.", "The gap in r²SCAN+rVV10 is typically 20 to 30% too narrow, by our tests."], "caution": "Some of these results are doubtful; see the notes after them.", "values": {"sites": {"K1": {"Vzz_1e21_V_per_m2": 1.52, "asymmetry": 0.88, "Vzz_axis": "at 61° to its shortest bond (to S)", "isotope": "39K", "quadrupole_coupling_size_MHz": 2.22, "highest_NQR_line_MHz": 1.25}, "K2": {"Vzz_1e21_V_per_m2": -1.31, "asymmetry": 0.46, "Vzz_axis": "towards a neighbouring S", "isotope": "39K", "quadrupole_coupling_size_MHz": 1.92, "highest_NQR_line_MHz": 0.991}, "K3": {"Vzz_1e21_V_per_m2": -2.37, "asymmetry": 0.78, "Vzz_axis": "towards a neighbouring S", "isotope": "39K", "quadrupole_coupling_size_MHz": 3.45, "highest_NQR_line_MHz": 1.9}, "K4": {"Vzz_1e21_V_per_m2": -1.1, "asymmetry": 0.93, "Vzz_axis": "at 28° to its shortest bond (to S)", "isotope": "39K", "quadrupole_coupling_size_MHz": 1.61, "highest_NQR_line_MHz": 0.911}, "Tl1": {"Vzz_1e21_V_per_m2": -24.5, "asymmetry": 0.8}, "Tl2": {"Vzz_1e21_V_per_m2": -27.8, "asymmetry": 0.46}, "S1": {"Vzz_1e21_V_per_m2": 17.0, "asymmetry": 0.17, "isotope": "33S", "quadrupole_coupling_size_MHz": 28.5, "highest_NQR_line_MHz": 14.3}, "S2": {"Vzz_1e21_V_per_m2": 17.7, "asymmetry": 0.08, "isotope": "33S", "quadrupole_coupling_size_MHz": 29.7, "highest_NQR_line_MHz": 14.9}, "S3": {"Vzz_1e21_V_per_m2": -10.6, "asymmetry": 0.78, "isotope": "33S", "quadrupole_coupling_size_MHz": 17.8, "highest_NQR_line_MHz": 9.74}, "S4": {"Vzz_1e21_V_per_m2": -11.2, "asymmetry": 0.66, "isotope": "33S", "quadrupole_coupling_size_MHz": 18.8, "highest_NQR_line_MHz": 10.1}, "S5": {"Vzz_1e21_V_per_m2": -12.0, "asymmetry": 0.6, "isotope": "33S", "quadrupole_coupling_size_MHz": 20.1, "highest_NQR_line_MHz": 10.6}}}, "structure": {"cell": {"a": 7.429, "b": 8.968, "c": 10.735, "alpha": 73.03, "beta": 70.6, "gamma": 87.98}, "sites": [["K", "2i", 0.0052, 0.2925, 0.4077], ["K", "2i", 0.0397, 0.6836, 0.0478], ["K", "2i", 0.2763, 0.9762, 0.1717], ["K", "2i", 0.3892, 0.3114, 0.5856], ["Tl", "2i", 0.3797, 0.8978, 0.6822], ["Tl", "2i", 0.471, 0.5341, 0.1566], ["S", "2i", 0.2223, 0.6217, 0.3289], ["S", "2i", 0.2509, 0.0235, 0.865], ["S", "2i", 0.2679, 0.0326, 0.4692], ["S", "2i", 0.2894, 0.6069, 0.7305], ["S", "2i", 0.2991, 0.3394, 0.0849]], "relaxed_in": "r²SCAN+rVV10", "starting_structure": "a guess, made by putting other elements into another crystal's structure, and relaxing or resizing it with learned potentials"}, "ground_state": {"method": "r²SCAN+rVV10", "program": "dft", "energy_above_hull_meV_per_atom": 4, "magnetic_order": "none"}, "notes_on_the_results": {"notes": ["Where the asymmetry is near 1, Vzz's sign and axis say little."]}, "run_times": {"this_property": ["r²SCAN+rVV10 single point with electric field gradients (22 atoms, 75 k-points): 17 s on 16 vCPUs (Intel Xeon)."]}}